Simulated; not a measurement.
{"formula": "Nb7Co6", "space_group": "R-3m", "property": "phonon-limited electrical resistivity", "method": {"name": "An attempt at harmonic phonons and their coupling to each spin's electrons by linear response in PBEsol, without spin–orbit coupling", "program": "dft", "known_error": "It leaves out magnons and disorder of the spins, and in our tests it gave 0.24 to 0.79 times the measured resistivities of seven magnets that are ordered at 300 K, and Fe's current a polarisation of 21%, against 77% measured in a film (arXiv:2412.20531)."}, "notes": ["It's in PBEsol since we don't run r²SCAN's linear response on magnets.", "The remaining notes are on the crystal's structure and ground state.", "r²SCAN puts the magnetic metals Cr, Fe and Co too low in energy beside many of their compounds, so one that has been made can seem unstable, most of all where that element is among its competing phases.", "r²SCAN can give a metal moments that are too large, or that the real one lacks, and can choose the wrong order."], "caution": "The crystal's structure or ground state is in some doubt; see the notes after the results.", "values": {"resistivity_300K_microohm_cm": null}, "structure": {"cell": {"a": 4.969, "c": 26.212}, "sites": [["Nb", "3a", 0, 0, 0], ["Nb", "6c", 0, 0, 0.1653], ["Nb", "6c", 0, 0, 0.3464], ["Nb", "6c", 0, 0, 0.4505], ["Co", "18h", 0.1626, 0.8374, 0.7452]], "relaxed_in": "r²SCAN", "starting_structure": "a calculated one from the Materials Project"}, "ground_state": {"method": "r²SCAN", "program": "dft", "energy_above_hull_meV_per_atom": 41, "magnetic_order": "antiferromagnetic"}, "notes_on_the_results": {"notes": ["No value is given. PBEsol loses its moments, so the response would be of another state than the ground state's. Either state may be the real one.", "The remaining notes are on the crystal's structure and ground state.", "In its magnetic order, a distortion strains the crystal by up to 1.7% and shifts atoms by up to 0.01 Å, which is averaged out in the structure that is given."]}, "run_times": {"this_property": ["PBEsol single point (13 atoms, 64 k-points, spin-polarised): 14 s on 4 vCPUs (AMD EPYC).", "PBEsol single point (13 atoms, 500 k-points, spin-polarised): 46 s on 16 vCPUs (Intel Xeon).", "PBEsol relaxation, 2 runs (13 atoms): 19 s (500 k-points, 4 steps) and 36 s (192 k-points, 8 steps) on 16 vCPUs (Intel Xeon).", "Together these used 28 vCPU-minutes."]}}